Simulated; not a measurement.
{"formula": "CsK3Cu2P2", "space_group": "Pm", "property": "Bader charges", "method": {"name": "r²SCAN+rVV10, with Bader's analysis of the density", "program": "our DFT code", "known_error": "In our tests on over 100 crystals, our DFT code's and VASP's mean charges of an element differed by 0.01 e in the median, and by about 0.3 e at most, in perchlorates, where our DFT code's match a calculation with all the electrons."}, "notes": ["A Bader charge is not an oxidation state: in a salt it's usually smaller, and in an alloy it also counts how the atoms share the space.", "Our own script averages the atoms' charges, and gives any maximum of the density on a bond between two like atoms of a non-metal or metalloid to those atoms.", "The remaining notes are on the crystal's structure and ground state.", "The gap in r²SCAN+rVV10 is typically 20 to 30% too narrow, by our tests."], "structure": {"cell": {"a": 5.947, "b": 5.767, "c": 6.677, "beta": 108.31}, "sites": [["Cs", "1a", 0, 0, 0], ["K", "1a", 0.3529, 0, 0.6811], ["K", "1b", 0.1069, 0.5, 0.353], ["K", "1b", 0.7627, 0.5, 0.6755], ["Cu", "2c", 0.5616, 0.2565, 0.1854], ["P", "1a", 0.7544, 0, 0.4275], ["P", "1b", 0.3589, 0.5, 0.9367]], "relaxed_in": "r²SCAN+rVV10", "starting_structure": "a calculated one from the Open Quantum Materials Database"}, "values": {"mean_charges_e": {"Cs": 0.65, "K": 0.75, "Cu": -0.09, "P": -1.36}, "mean_basin_volumes_Å3": {"Cs": 35.3, "K": 22.1, "Cu": 21.4, "P": 36.5}}, "ground_state": {"method": "r²SCAN+rVV10", "program": "our DFT code", "energy_above_hull_meV_per_atom": 17, "magnetic_order": "none"}, "run_times": {"this_property": ["Our DFT code, r²SCAN+rVV10 single point with Bader charges (8 atoms, 200 k-points): 33 s on 4 vCPUs (AMD EPYC)."]}}